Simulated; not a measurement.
{"formula": "Ti2MoPt", "space_group": "Fm-3m", "property": "orbital make-up of the electronic states", "method": {"name": "r²SCAN, with Löwdin's projections of the states", "program": "our DFT code", "known_error": "In our tests on 61 crystals, our DFT code and VASP agreed within 0.05 eV on a centre and 1 point on a share nine times in ten, but another choice of orbitals often changes a share by 10 to 60% of itself, and typically moves a centre by 0.1 eV, or by 0.3 for an early metal's d and 0.7 for a metal's p."}, "notes": ["Our DFT code projects the states on free atoms' orbitals, made orthogonal by Löwdin's method, and our own script averages over energy, so counts and shares are approximate.", "A shell's centre is the mean energy of the middle 80% of its filled states, over all its element's atoms, and its marks are the means around their 10% and 90% points. Its count includes its share of the bonds, so a formally empty shell has one too.", "Energies are from the Fermi level, and states are counted down to −12 eV, or −17 for Ti 3d and Mo 4d. A shell may have gaps between its marks, so its centre is a mean and needn't be a level. Weight in a distant band can pull a mark far out, and the centre too.", "Densities of states are of both spins, and are converged to about 5%, except beside narrow peaks and in dips. Those at the Fermi level are averaged over about 0.1 eV, so beside a steep edge they take in its tail.", "The rest of the states lies in shells that aren't named, such as most elements' outer s, or in no orbital, as between the atoms. Most metals' empty p shells aren't projected on, so their neighbours' counts and shares take in part of that weight.", "These states are calculated without spin–orbit coupling, which would split Pt 5d."], "structure": {"cell": {"a": 6.258}, "sites": [["Ti", "8c", 0.25, 0.25, 0.25], ["Mo", "4a", 0, 0, 0], ["Pt", "4b", 0.5, 0.5, 0.5]], "relaxed_in": "r²SCAN", "starting_structure": "a calculated one from the Open Quantum Materials Database"}, "values": {"filled_shells": {"Ti 3d": {"electrons_per_atom": 2.8, "centre_eV": -2.36, "lower_mark_eV": -5.1, "upper_mark_eV": -0.9}, "Mo 4d": {"electrons_per_atom": 5.6, "centre_eV": -1.95, "lower_mark_eV": -4.8, "upper_mark_eV": -1.0}, "Pt 5d": {"electrons_per_atom": 8.8, "centre_eV": -4.77, "lower_mark_eV": -5.4, "upper_mark_eV": -3.1}}, "states_at_the_fermi_level_per_eV_per_atom": 0.35, "mean_states_per_eV_per_atom_in_ranges_from_the_fermi_level": {"−1.5 to 0 eV": 0.87, "−0.3 to 0 eV": 0.18, "0 to 0.3 eV": 0.61, "0 to 1.5 eV": 1.16}, "shares_at_the_fermi_level_percent": {"Ti 3d": 51, "Mo 4d": 16, "Pt 5d": 14, "the rest": 20}, "states_at_the_fermi_level_per_eV_per_atom_of_its_element": {"Ti 3d": 0.36, "Mo 4d": 0.22, "Pt 5d": 0.2}}, "ground_state": {"method": "r²SCAN", "program": "our DFT code", "energy_above_hull_meV_per_atom": 0, "magnetic_order": "none"}, "notes_on_the_results": {"notes": ["Within 1.5 eV of the Fermi level the density of states, per eV and atom and averaged over about 0.1 eV, is highest (2.20) at the lower end of that range. Within 1.5 eV of the Fermi level it is lowest (0.16) at −0.30 eV.", "The remaining notes are on the crystal's structure and ground state.", "Spin–orbit coupling takes the ground state's density of states at the Fermi level from 0.35 to 0.19 per eV per atom."]}, "run_times": {"this_property": ["Our DFT code, r²SCAN single point with density of states (4 atoms, 10×10×10 k-mesh, 18×18×18 k-mesh for the density of states): 11 s on 4 vCPUs (AMD EPYC)."]}}